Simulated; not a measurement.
{"formula": "CsSmZnTe3", "space_group": "Cmcm", "property": "surface energy and band edges", "of": {"face": "(0 1 0)", "termination": "Cs, with 2 Te at 1.98 Å beneath it as cut"}, "method": {"name": "r²SCAN+rVV10 on a slab, with HSE06 for the band edges that are marked so", "program": "our DFT code", "known_error": "In our tests on ten faces, ionisation energies were on average 0.4 eV off in HSE06 and 0.8 in r²SCAN, and up to 1.1 and 1.7 too low (MgO), and seven faces' affinities 0.3 and 0.4 eV off on average, and up to 0.9 and 1.2; the surface energy is untested."}, "notes": ["The cut breaks 15.3 Cs–Te (3.84 Å) bonds per nm², for the two new faces together.", "The band edges leave out the 4f levels of Sm, which may really lie in the gap and set the ionisation energy or the affinity.", "The slab is bare and stoichiometric. A learned potential (PET-OMat) chose its cut and starting positions, from which r²SCAN+rVV10 relaxed it, with its middle held. A reconstruction may have been missed.", "The remaining notes are on the crystal's structure and ground state.", "Sm is calculated as trivalent, with its 4f electrons held in the core, so their moment and levels are left out. Its PAW file is pslibrary's, regenerated with an added f projector that was set by agreement with VASP.", "Sm's empty 4f level may really lie below the conduction band, and narrow the gap.", "The gap in r²SCAN+rVV10 is typically 20 to 30% too narrow, by our tests.", "With spin–orbit coupling a gap in r²SCAN+rVV10 is usually too narrow, so it needn't be nearer the real one than the gap without.", "The ground state's values with spin–orbit coupling are our DFT code's without it, plus the changes that VASP finds in r²SCAN, since our DFT code can't add it with our PAW files that hold 4f electrons in the core."], "caution": "The crystal's structure or ground state is in some doubt; see the notes after the results.", "values": {"surface_energy_J_per_m2": 0.41, "ionisation_energy_eV": 3.11, "electron_affinity_eV": 1.47, "ionisation_energy_hse06_eV": 3.33, "electron_affinity_hse06_eV": 1.31, "gap_at_face_eV": 1.64, "tensile_surface_stress_averaged_over_directions_N_per_m": -0.1, "outer_atoms_move_out_from_slab_middle_A": {"Cs": -0.46}}, "structure": {"cell": {"a": 4.433, "b": 16.716, "c": 11.788}, "sites": [["Cs", "4c", 0, 0.2567, 0.25], ["Sm", "4a", 0, 0, 0], ["Zn", "4c", 0, 0.5404, 0.25], ["Te", "4c", 0, 0.9417, 0.25], ["Te", "8f", 0, 0.3749, 0.5609]], "relaxed_in": "r²SCAN+rVV10", "starting_structure": "a measured one from the Crystallography Open Database", "slab": {"atoms": 36, "thickness_A": 25.1, "surface_cell": {"a": 4.43, "b": 11.79, "gamma": 90.0}}}, "ground_state": {"method": "r²SCAN+rVV10", "program": "our DFT code", "energy_above_hull_meV_per_atom": 0, "magnetic_order_without_4f_moments": "none"}, "notes_on_the_results": {"notes": ["The values leave out spin–orbit coupling, which takes the crystal's gap from 1.64 to 1.42 eV, and can move both band edges.", "Another cut of this face gives 0.3 J/m².", "The remaining notes are on the crystal's structure and ground state.", "The ground state's band edges weren't searched for again with spin–orbit coupling, so its gap with that may be too wide."]}, "run_times": {"this_property": ["The learned potential PET-OMat, first guess at the structure, which DFT may not use (12 atoms): 10 s on 4 vCPUs (AMD EPYC).", "The learned potential PET-OMat, screening and relaxations of candidate slabs, 3 runs (at most 128 atoms): from 44 s (1 face) to 4.7 min (14 faces) on 16 vCPUs (AMD EPYC), summing to 6.6 min.", "Our DFT code, r²SCAN+rVV10 relaxation in a fixed cell, 8 runs (cell with vacuum): from 21 s (36 atoms, 8 k-points, 2 steps) to 63 s (60 atoms, 4 k-points, 4 steps) on 16 vCPUs, summing to 4.7 min.", "Our DFT code, r²SCAN+rVV10 single point, 7 runs: from 13 s (12 atoms, 25 k-points) to 61 s (24 atoms, 10 k-points, cell with vacuum) on 4 vCPUs (AMD EPYC), summing to 4.2 min.", "Our DFT code, r²SCAN+rVV10 single point, 8 runs: from 17 s (36 atoms, 3 k-points, cell with vacuum) to 47 s (48 atoms, 10 k-points, cell with vacuum) on 16 vCPUs, summing to 3.9 min.", "Our DFT code, r²SCAN+rVV10 single point with band energies, 4 runs (cell with vacuum): from 46 s (36 atoms, 10 k-points, bands at 21 k-points) to 2.6 min (48 atoms, 10 k-points, bands at 21 k-points) on 16 vCPUs, summing to 6.3 min.", "Our DFT code, r²SCAN+rVV10 single point with band energies, 2 runs (12 atoms, bands at 1 k-point): 11 s (20 k-points) and 12 s (24 k-points) on 4 vCPUs (AMD EPYC).", "Our DFT code, HSE06 single point with band energies (12 atoms, 24 k-points, bands at 1 k-point): 2.6 min on 16 vCPUs (AMD EPYC).", "Our DFT code, HSE06 single point, 3 runs (24 atoms, cell with vacuum): from 9.8 min (3 k-points) to 19 min (6 k-points) on 16 vCPUs (AMD EPYC), summing to 40 min.", "Our DFT code, HSE06 single point (36 atoms, 3 k-points, cell with vacuum): 19 min on 32 vCPUs (Intel Xeon).", "Together these used 27 vCPU-hours.", "These runs were for 4 cuts of its faces together."]}}